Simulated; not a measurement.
{"formula": "UPuN2", "space_group": "R-3m", "property": "electric field gradients and quadrupole couplings", "method": {"name": "r²SCAN", "program": "dft", "known_error": "In our tests on 74 crystals, none a known magnet or with a U, 83 quadrupole couplings lay typically 10% from the measured ones, but small ones can be far off, and in four salts with nearly degenerate d orbitals Fe's Mössbauer splittings were mostly 1.6 to 3 times too large."}, "notes": ["The gradients are for atoms at rest. Vzz is the tensor's principal value of largest size. A coupling is the size of eQVzz/h, for the isotope's tabulated quadrupole moment Q (Stone, IAEA, INDC(NDS)-0833, 2021).", "Spin–orbit coupling is left out, which can move the gradients at and beside U and Pu. In our tests it moved some heavy elements' by next to nothing, and Bi's in Bi₂Se₃ by over half.", "The gradients are those of the magnetic state, whose order, uneven filling of the orbitals or slight distortion can give a site a gradient or an asymmetry that the structure's symmetry forbids. Where it makes a site's atoms differ, the largest is given. An NQR line leaves out the hyperfine field of that order, which would split it.", "The remaining notes are on the crystal's structure and ground state.", "A partly filled 5f shell has several states in r²SCAN, and a calculation can end in one that is up to 0.1 eV per atom above the lowest, with another gap and another ranking of the magnetic orders. In our tests, r²SCAN's volumes for metals with moments on uranium, plutonium or americium ran from 6% too small to 15% too large. In our tests against measurement, r²SCAN bound U₂N₃ too strongly, by 0.12 to 0.15 eV per atom, though it had UN's formation energy right.", "The ground state's moments on uranium and plutonium are the spins alone, without the orbital moments that spin–orbit coupling brings. The real moments on uranium and plutonium, and their order, may be quite different, and in many such metals they vanish.", "r²SCAN can give a metal moments that are too large, or that the real one lacks, and can choose the wrong order."], "caution": "The crystal's structure or ground state is in some doubt; see the notes after the results.", "structure": {"cell": {"a": 3.456, "c": 17.334}, "sites": [["U", "3a", 0, 0, 0], ["Pu", "3b", 0, 0, 0.5], ["N", "6c", 0, 0, 0.2571]], "relaxed_in": "r²SCAN", "starting_structure": "a calculated one from the Materials Project"}, "values": {"sites": {"U": {"Vzz_1e21_V_per_m2": null}, "Pu": {"Vzz_1e21_V_per_m2": null}, "N": {"Vzz_1e21_V_per_m2": -0.11, "asymmetry": 0.0, "Vzz_axis": "along c", "isotope": "14N", "quadrupole_coupling_size_MHz": 0.054, "highest_NQR_line_MHz": 0.04}}}, "ground_state": {"method": "r²SCAN", "program": "dft", "energy_above_hull_meV_per_atom": 0, "magnetic_order": "ferrimagnetic"}, "notes_on_the_results": {"notes": ["In 10²¹ V/m², Vzz comes out as +18.8 (asymmetry 0.00) at U and −15.2 (asymmetry 0.00) at Pu. That isn't given as a value, since the f shell may be partly filled, and this calculation can't be relied on for which of its orbitals are filled.", "By Löwdin's projections, N's p orbital along the axis of Vzz holds 1.32 electrons, and the two across it 1.31 each on average. These counts move charge from anions to cations, so they compare only between sites with like neighbours, and to about 0.03 electron. In our tests an imbalance of under 0.2 electron followed the gradient poorly.", "The remaining notes are on the crystal's structure and ground state.", "DFT can miss strong correlation in the 5f bands of uranium and plutonium, so the real states at the Fermi level may be quite different."]}, "run_times": {"this_property": ["r²SCAN single point with electric field gradients, 2 runs (4 atoms, spin-polarised): 53 s (16,384 k-points) and 77 s (6,912 k-points) on 16 vCPUs.", "r²SCAN single point (4 atoms, 4,000 k-points, spin-polarised): 33 s on 16 vCPUs (Intel Xeon).", "Together these used 43 vCPU-minutes."]}}